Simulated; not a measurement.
{"formula": "Ti2Co2CuAl5", "space_group": "P4/mbm", "property": "plasma frequency and Fermi velocity", "method": {"name": "r²SCAN", "program": "The DFT code and BoltzTraP2 26.3.1", "known_error": "In our tests on 28 metals, its plasma frequencies missed the measured ones by 13% in the median and were mostly too high, most of all in the magnets Fe and FeSn, at 1.7 and 2.6 times the measured."}, "notes": ["BoltzTraP2 interpolated the bands from 1224 irreducible k-points. The sums over the Fermi surface are at 300 K, without spin–orbit coupling. The plasma frequency is Drude's, unscreened. All electrons are taken to have one mean free path λ, which isn't calculated. Correlations that make electrons heavier are left out.", "The remaining notes are on the crystal's structure and ground state.", "r²SCAN puts the magnetic metals Cr, Fe and Co too low in energy beside many of their compounds, so one that has been made can seem unstable, most of all where that element is among its competing phases."], "structure": {"cell": {"a": 8.55, "c": 3.85}, "sites": [["Ti", "4g", 0.176, 0.676, 0], ["Co", "4g", 0.3837, 0.8837, 0], ["Cu", "2a", 0, 0, 0], ["Al", "2c", 0, 0.5, 0.5], ["Al", "8j", 0.0696, 0.2067, 0.5]], "relaxed_in": "r²SCAN", "starting_structure": "a calculated one from the Alexandria database"}, "values": {"plasma_frequency_eV": 2.33, "rms_fermi_velocity_1e5_m_per_s": 2.89, "resistivity_times_mean_free_path_1e-16_ohm_m2": 28.3, "lowest_plasma_frequency_eV": 2.26, "highest_plasma_frequency_eV": 2.47, "resistivity_times_mean_free_path_along_best_axis_1e-16_ohm_m2": 23.8, "resistivity_times_mean_free_path_along_worst_axis_1e-16_ohm_m2": 31.2}, "ground_state": {"method": "r²SCAN", "program": "dft", "energy_above_hull_meV_per_atom": 118, "magnetic_order": "none"}, "notes_on_the_results": {"notes": ["The plasma frequency is 2.26 eV in the ab plane and 2.47 along c, with a root mean square of 2.33. On their own k-mesh, these sums have 0.35 states per eV and atom at the Fermi level.", "The resistivity times λ is 31.2 × 10⁻¹⁶ Ω m² in the ab plane and 23.8 along c, with a harmonic mean of 28.3."]}, "run_times": {"this_property": ["r²SCAN single point with band energies, 10 runs (20 atoms, 160 k-points): from 6 s (bands at 40 k-points) to 55 s (bands at 612 k-points) on 16 vCPUs, summing to 4.7 min.", "BoltzTraP2, band interpolation and Boltzmann transport, 5 runs (20 atoms, 9 bands): from 3 s (40 irreducible k-points) to 11 s (1,224 irreducible k-points) on 4 vCPUs (Intel Xeon), summing to 24 s.", "Together these used 77 vCPU-minutes."]}}